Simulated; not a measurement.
{"title": "Diffusion of Y through NbSi₂, by Nb vacancies", "series": ["Guests in NbSi₂, on the Nb site", "Y in silicides, on a metal's site"], "method": "Plane-wave PAW DFT in our DFT code, in a neutral periodic cell of the ideal crystal, of fixed size, at 0 K, with no zero-point energy or spin–orbit coupling. The learned potential PET-OMat-S 1.0 proposed starting structures, and gives none of the values. r²SCAN relaxed them with quicker settings: a 2×2×2 k-mesh, a smearing of 0.2 eV, coarser grids, larger cores for a host's late metals, and plane waves that fade out around 390 eV. r²SCAN's energies are single points at those structures, on a 5×5×5 mesh (interpolated from a coarser one) with that cutoff at 390 eV and a search for lower electronic and magnetic states, and are extrapolated from a smearing of 0.1 eV to none. PBEsol, RPBE and optB86b-vdW gave single points on the coarse mesh, with spin only where r²SCAN has moments and with those structures stretched to each one's own lattice, and take r²SCAN's correction for the mesh.", "search": "The potential found 17 forms and tried 90 paths between them. r²SCAN then made 22 relaxations, screened the saddles that could matter by single points, and made 13 climbing-image elastic bands, from bent starts. No saddle's vibrations were calculated. The search allows one vacancy, within 5.9 Å of the guest, and at most one host atom on a wrong site, so it leaves out clusters of vacancies. This is diffusion through the perfect lattice, while in a real film grain boundaries are often much faster.", "definitions": "The migration barrier is the highest saddle of the lowest path found on which the guest can travel without end, over the defect's lowest form. The pair has to travel as a whole, so the vacancy must also get round the guest, or leave it and come back. A binding energy is positive where the two attract. The activation energies are the highest saddle over the lone guest on its site, with and without the cost of making the vacancy, and hold at low temperature while few guests are paired. But where a vacancy costs less than the binding energy, most guests on these sites are paired in equilibrium, so the one with equilibrium vacancies counts from the pair, and equals the migration barrier. Clusters aren't allowed for. A guest that prefers another sort of site has to pay that difference too. A removed host atom goes to a reservoir at either of two limits. Each is where the host meets that pure element (body-centred cubic Nb; diamond-cubic Si) or, if that comes first, where the other element's vacancies cost nothing. Each method has its own limits, which are named as in r²SCAN. These are outer bounds, which ignore antisites, the host's other compounds and any that the guest would form. A relaxation volume is by how much the defect would swell the crystal at a fixed shape (which the bulk modulus also assumes), and directions are on the conventional cell's three axes.", "known_errors": "Against measurements, the main method's activation energies with equilibrium vacancies, taken at a pure element's chemical potential or midway between the two and not at these records' narrower limits, were 51% off on average (2.25 eV, and at worst 101% too high, for Mo in MoSi₂) for 10 cases in TiC, ZrC, NbC, NiAl, MoSi₂, TiSi₂, CoSi₂ and TiN, and 9 were too high. That misses our mark for the values. The other functionals erred alike. The cell's size and the search's limits explain a part. The rest, which wasn't tested, is probably that real samples are off stoichiometry, and diffuse by clusters of defects or along boundaries. So diffusion in a real film may be many decades faster. The barrier wasn't checked apart from the other terms. In tests, a final mesh 1.6 times as dense moved 9 barriers by 0.01 eV on average (0.4% of their size, and 0.03 eV at most), and 21 vacancies' formation energies by 0.03 eV on average (1.4% of their size, and 0.13 eV at most). Cells of twice the size moved 14 barriers by 0.09 eV on average (3.0% of their size, and 0.39 eV at most), and 12 vacancies' formation energies by 0.07 eV on average (2.3% of their size, and 0.29 eV at most). VASP in our DFT code's place moved 7 barriers by 0.01 eV on average (0.3% of their size, and 0.02 eV at most), and 4 vacancies' formation energies by 0.01 eV on average (0.3% of their size, and 0.02 eV at most). The search can miss a lower path or form. Of 53 routes that a test searched again, twice as hard and with other potentials, 4 ended with a saddle or a resting form over 0.1 eV lower, and 2 with one that much higher, by up to 23% of the barrier. Binding energies are less sure in proportion. The denser mesh moved 7 of them by 0.03 eV on average (9% of their size, and 0.06 eV at most), and the larger cells moved 10 by 0.04 eV (10%, and 0.14 eV at most).", "doubts": ["Some of these results are doubtful; see the notes after them."], "host": {"name": "NbSi₂", "structure": "CrSi₂ type", "space_group": "P6_222 (180)", "r²SCAN lattice constants, Å": [4.795, 4.795, 6.582], "r²SCAN bulk modulus, GPa": 185, "supercell": "162 sites, at least 13.16 Å from their images", "formation energy, eV per atom": {"r²SCAN": -0.54, "PBEsol": -0.66, "RPBE": -0.53, "optB86b-vdW": -0.53}, "r²SCAN mean Bader charges, e": {"Nb": 0.9, "Si": -0.45}, "r²SCAN chemical potentials, in eV from the pure elements'": {"Nb-rich": {"Nb": 0.0, "Si": -0.8}, "Si-rich": {"Nb": -1.61, "Si": 0.0}}}, "values": {"migration barrier, eV": {"r²SCAN": 4.74, "PBEsol": 4.79, "RPBE": 4.52, "optB86b-vdW": 4.58}, "vacancy's formation energy, eV": {"against pure Nb": {"r²SCAN": 3.97, "PBEsol": 3.84, "RPBE": 3.58, "optB86b-vdW": 3.65}, "Nb-rich": {"r²SCAN": 3.97, "PBEsol": 3.84, "RPBE": 3.58, "optB86b-vdW": 3.65}, "Si-rich": {"r²SCAN": 2.36, "PBEsol": 1.87, "RPBE": 2.0, "optB86b-vdW": 2.05}}, "activation energy with equilibrium vacancies, eV": {"Nb-rich": {"r²SCAN": 8.43, "PBEsol": 8.4, "RPBE": 7.86, "optB86b-vdW": 7.99}, "Si-rich": {"r²SCAN": 6.83, "PBEsol": 6.43, "RPBE": 6.28, "optB86b-vdW": 6.4}}, "binding energy of the lowest pair, eV": {"r²SCAN": 0.27, "PBEsol": 0.23, "RPBE": 0.24, "optB86b-vdW": 0.24}, "activation energy at a fixed concentration of vacancies, eV": {"r²SCAN": 4.46, "PBEsol": 4.56, "RPBE": 4.28, "optB86b-vdW": 4.34}, "r²SCAN binding energy of a pair 5.0 Å apart, partly with the quicker settings, eV": -0.03, "the path's highest hop that moves the guest": {"in which": "the guest moves 4.54 Å", "its top over the lowest pair, eV": {"r²SCAN": 3.9, "PBEsol": 4.33, "RPBE": 3.98, "optB86b-vdW": 4.18}}, "directions": "That barrier is for travel along [0 0 1] or any equivalent. A vacancy that goes further than 5.9 Å from the guest wasn't tried, and might open more directions at that barrier.", "migration barrier in all three dimensions (an upper bound), eV": {"r²SCAN": 4.98, "PBEsol": 4.98, "RPBE": 4.74, "optB86b-vdW": 4.81}, "agreement": "r²SCAN, PBEsol, RPBE and optB86b-vdW put the migration barrier from 4.52 to 4.79 eV, a spread of 6% of r²SCAN's value."}, "rates": {"about": "Each is log₁₀ of a rate in s⁻¹, as ν exp(−E/kT) with that functional's energy. ν is 4.7 THz, the frequency in a sine-shaped well of the limiting hop's r²SCAN height, length and mass. That leaves out the entropy and the number of equivalent hops, which can add two or more decades, and an error of 0.1 eV is 0.75 decades at 400 °C.", "one pair's passages over the highest saddle": {"100 °C": {"r²SCAN": -51.3, "PBEsol": -52.1, "RPBE": -48.3, "optB86b-vdW": -49.2}, "400 °C": {"r²SCAN": -22.8, "PBEsol": -23.2, "RPBE": -21.1, "optB86b-vdW": -21.6}, "800 °C": {"r²SCAN": -9.6, "PBEsol": -9.8, "RPBE": -8.5, "optB86b-vdW": -8.8}}}, "the lowest form, in r²SCAN": {"form": "The guest is on a site of Nb, 0.08 Å from its centre. Empty site: Nb (4.6 Å from the guest).", "guest's nearest atoms' distances, Å": {"Si": [2.7, 2.7, 2.72, 2.73, 2.82, 2.83, 2.85, 2.88, 2.88, 2.94], "Nb": [3.23, 3.24, 3.25, 3.32]}, "guest's Bader charge, e": 1.39, "guest's Bader volume, Å³": 12.8, "guest's moment, μB": 0.0, "relaxation volume, Å³": 7.1, "atoms around the guest (x y z from it, Å)": "Si -1.21 -0.71 2.30; Si 1.31 -0.70 -2.26; Si 1.32 0.64 2.29; Si -1.36 0.70 -2.27; Si -2.43 -1.43 0.01; Si 2.52 1.30 0.01; Si 2.50 -1.36 0.03; Si -2.49 1.44 -0.08; Si 0.05 2.88 0.02; Si 0.06 -2.94 0.03; Nb -1.14 2.04 2.23; Nb -1.15 -2.10 -2.18; Nb 1.27 2.05 -2.18; Nb 1.25 -2.12 2.23"}, "the highest saddle, in r²SCAN": {"on a hop in which": "an atom of Nb moves 3.32 Å", "that atom's nearest atoms' distances, Å": {"Si": [2.38, 2.38, 2.53, 2.55, 2.7, 2.79]}, "guest's nearest atoms' distances, Å": {"Si": [2.69, 2.7, 2.7, 2.73, 2.83, 2.84, 2.85, 2.87, 2.88, 2.92], "Nb": [3.21, 3.23, 3.28, 3.33]}, "guest's Bader charge, e": 1.38, "guest's Bader volume, Å³": 12.8, "guest's moment, μB": 0.0, "relaxation volume, Å³": 16.5, "atoms around the guest (x y z from it, Å)": "Si 1.17 -0.73 -2.31; Si 1.29 0.70 2.27; Si -1.33 -0.69 2.25; Si -1.36 0.64 -2.27; Si 2.49 -1.36 -0.02; Si 2.49 1.37 0.01; Si -2.54 1.29 -0.02; Si -2.52 -1.36 -0.02; Si -0.09 2.88 -0.01; Si -0.06 -2.92 -0.03; Nb 1.10 2.04 -2.22; Nb 1.16 -2.08 2.18; Nb -1.33 2.06 2.18; Nb -1.29 -2.11 -2.22"}, "path": {"about": "Energies here are r²SCAN's with the quicker settings, over form A, which is the lowest with the final ones. These hops can be repeated without end, and each round advances the guest by 2.19 Å along [0 0 1] on average.", "forms": {"A": {"energy, eV": 0.0, "form": "The guest is on a site of Nb, 0.08 Å from its centre. Empty site: Nb (4.6 Å from the guest)."}, "B": {"energy, eV": 0.18, "form": "The guest is on a site of Nb, 0.05 Å from its centre. Empty site: Nb (4.7 Å from the guest)."}}, "hops": [{"from": "A", "to": "B", "in which": "an atom of Nb moves 3.32 Å", "top, eV": 4.78}, {"from": "B", "to": "A", "in which": "an atom of Nb moves 3.32 Å", "top, eV": 4.78}, {"from": "A", "to": "A", "in which": "the guest moves 4.54 Å", "top, eV": 3.96}]}, "notes_on_the_results": {"doubts": ["A host atom's hop limits the path, and atoms can take wrong sites well under its top. Cycles with two host atoms on wrong sites weren't tried, so the barrier is an upper bound."]}, "run_times": ["r²SCAN relaxation of the perfect supercell, in our DFT code (162 atoms): 75 s on 16 vCPUs (AMD EPYC).", "r²SCAN single points at the full cutoff, on the fine mesh with a search for lower electronic states, and on the coarse mesh, in our DFT code, 7 runs (161 to 162 atoms): 31 to 51 s each on one H100.", "single points in PBEsol, RPBE, optB86b-vdW, in our DFT code, 4 runs (161 to 162 atoms): 12 to 24 s each on one H100.", "relaxations of a reference crystal or molecule in each functional, in our DFT code, 8 runs (1 to 9 atoms): 5 to 38 s each on 8 vCPUs (AMD EPYC, Intel Xeon).", "a search for forms and paths with the learned potential PET-OMat-S 1.0, which only proposes structures (161 atoms): 1,121 s on 8 vCPUs (Intel Xeon).", "a stretch of the search for the lowest path, which is many r²SCAN relaxations and elastic bands, in our DFT code (161 atoms): 617 s on one H100.", "a search for single sites' forms with the learned potential PET-OMat-S 1.0, which only proposes structures, 2 runs (161 to 162 atoms): 40 to 411 s each on 4 vCPUs (AMD EPYC, Intel Xeon).", "r²SCAN relaxations of one site, in our DFT code, 2 runs (161 to 162 atoms): 163 to 396 s each on 8 vCPUs (AMD EPYC, AMD EPYC 9755)."]}